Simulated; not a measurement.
{"layers_of": "Al", "formula": "Al", "series": "Only the coverage changes.", "face": "RuAl(100)", "about": "Part of a network of reactions for the thermal atomic layer deposition of RuAl on itself. The slab was cut from the crystal at rev-vdW-DF2's lattice (a = 2.993 Å), and is 8.8 Å thick, with its lowest 57% of atoms held and Al outermost. In rev-vdW-DF2 it had the lowest surface energy of 8 endings of 5 low-index faces that aren't polar, each in its smallest cell, at chemical potentials midway between those of the film's equilibria with its two neighbouring solids. In rev-vdW-DF2's tests of this slab with Cl, CO and an adatom, a finer k-mesh than the energies' moved an energy of adsorption by up to 0.02 eV (0.9%), a wider cell (where the site was the same) by 0.02 eV (0.9%), and more held layers by 0.02 eV (1.2%), where the percentages are of those energies' mean size.", "method": "Plane-wave PAW DFT in our DFT code. rev-vdW-DF2 made the structures and vibrations, from starts that learned potentials proposed, and r²SCAN+rVV10, optB88-vdW and RPBE are single points on those structures. optB88-vdW is close kin to rev-vdW-DF2, so their agreement shows little. RPBE has no dispersion, so it binds large fragments too weakly, to the slab and to each other. A star marks what is adsorbed. Energies are electronic, with no zero-point energy unless they say so. PET-MAD ran with D3 dispersion. The slab is Al48Ru36, with its lowest 48 atoms held, in a cell of 1.07 nm² by 25 Å, with a dipole correction. Its k-mesh is 2×2 shifted for structures and 3×3 for energies, which are extrapolated from a Gaussian smearing of 0.2 eV. Each energy had a search for lower electronic states. rev-vdW-DF2's also tested for a magnet, and the other methods have spin only where it found one. Each layer is the lowest that was found with every copy whole and touching the slab, and with no atom of the slab over about 1.8 Å from its site. It has to repeat with the cell, so an order that doesn't fit is missed. Copies may not come within bonding distance, of about 1.25 single bonds, except by metal, Si or B atoms, or as bare P. Nothing here tests a layer against breaking up, or against a compound of the film.", "known_errors": ["Against 9 binding energies of H, O and small molecules on Ru, Rh and Ir, derived from measurements, the mean absolute error was 0.33 eV (29% of the mean size) in rev-vdW-DF2, 0.49 (43%) in r²SCAN+rVV10, 0.33 (29%) in optB88-vdW and 0.29 (25%) in RPBE. In rev-vdW-DF2, all of them were too strong. RPBE's error is mostly that of NH₃ and two alkanes, which it binds too weakly or not at all. In rev-vdW-DF2, 7 differences between them of over 0.2 eV (0.61 on average) were 25% off, and 100% had the right sign. So rev-vdW-DF2 missed our pass mark (0.2 eV and 25%, with differences under 50% off and 85% right in sign). Trends between faces are barely tested. No measured case had a halogen, a precursor or a large ligand, or was on Mo or a compound.", "Against the 7 densest layers seen in vacuum on Ru and Rh, the mean absolute error was 0.10 of a layer (17% of the mean size) in rev-vdW-DF2, 0.14 (23%) in r²SCAN+rVV10, 0.10 (17%) in optB88-vdW and 0.08 (14%) in RPBE. Ours end where one more molecule binds by under 30 kT, partly at assumed temperatures, and Cl's and Br's were 56% and 31% too dense in rev-vdW-DF2, though slow sticking may limit the measured ones. Against 2 measured falls of binding with coverage on Ru, the mean absolute error was 0.18 eV (41% of the mean size) in rev-vdW-DF2, 0.15 (34%) in r²SCAN+rVV10, 0.18 (40%) in optB88-vdW and 0.07 (16%) in RPBE. So rev-vdW-DF2 met our pass mark (20% in the layers, and 0.2 eV and 50% in the falls). No measured case was of a large ligand, or on Mo or a compound.", "For 42 random fragments and faces, a search twice as long from another seed differed by 0.010 eV a copy on average over 216 counts (4% of their mean change with coverage), and 0.24 at worst, where no atom of the slab had moved by over 0.8 Å. Where one had, it was 0.037 eV a copy on average over 69 counts (11% of their mean change with coverage), and 0.23 at worst.", "In 54 random cases with no spin in the narrower cells, VASP's r²SCAN+rVV10 gave the changes in a copy's mean energy with coverage within 0.011 eV of this program's on average (2.4% of their mean size), and 0.05 eV at worst."], "search": "At each count the learned potential PET-MAD began 64 to 96 relaxations, of ordered and random arrangements and of changes to the lowest. Another learned potential also ranked the lowest, with short anneals. DFT relaxed up to 4 of each count, and a lower one may exist.", "reaction": "Al(solid) → Al*", "how_to_read": "A further copy's energy is the mean for those added since the row before. Structures have z from the clean slab's highest atom. Only the last listed copy vibrates, with everything else still, and it needn't be a typical one.", "clean_face_in_rev-vdW-DF2": {"sides_Å": [[10.79, 0.0], [-4.15, 9.96]], "repeats_of_its_smallest_cell": 12, "work_function_eV": 3.36, "highest_atoms_Å": "Ru 2.91 7.06 -1.26; Ru 5.40 5.40 -1.26; Ru 7.89 3.74 -1.26; Ru -1.25 6.23 -1.26; Ru 1.25 4.57 -1.26; Ru 3.74 2.91 -1.26; Ru 6.23 1.25 -1.26; Ru 4.57 9.55 -1.26; Ru -0.42 2.08 -1.26; Ru 2.08 0.42 -1.26; Ru 0.42 8.72 -1.26; Ru 7.06 7.89 -1.26; Al 2.49 9.13 0.00; Al 4.98 7.47 0.00; Al 7.47 5.81 0.00; Al -1.66 8.30 0.00; Al 0.83 6.64 0.00; Al 3.32 4.98 0.00; Al 5.81 3.32 0.00; Al 8.30 1.66 0.00; Al -0.83 4.15 0.00; Al 1.66 2.49 0.00; Al 4.15 0.83 0.00; Al 0.00 0.00 0.00"}, "layers": [{"copies": 1, "per_nm²": 0.9, "each_further_copy_eV": {"rev-vdW-DF2": 0.77, "r²SCAN+rVV10": 1.05, "optB88-vdW": 0.68, "RPBE": 0.73, "range": "0.37 eV, 46% of their mean size (0.37 eV without RPBE)", "signs": "agree"}, "in_rev-vdW-DF2": {"copies_by_their_bonds": {"Al to 4 Al": 1}, "bonds_to_the_slab_Å": {"Al–Al": "2.75"}, "mean_bader_charge_e": -0.22, "work_function_eV": 3.91, "largest_move_of_a_slab_atom_Å": 0.14, "the_last_copy's_wavenumbers_cm-1": "151 152 196", "structure_Å": "Al 7.06 7.89 1.90"}}, {"copies": 4, "per_nm²": 3.7, "each_further_copy_eV": {"rev-vdW-DF2": 0.0, "r²SCAN+rVV10": -0.01, "optB88-vdW": -0.01, "RPBE": -0.01, "range": "0.01 eV, of values near zero (0.01 eV without RPBE)", "signs": "too near zero to tell"}, "mean_of_all_copies_eV": {"rev-vdW-DF2": 0.19, "r²SCAN+rVV10": 0.26, "optB88-vdW": 0.16, "RPBE": 0.18}, "in_rev-vdW-DF2": {"copies_by_their_bonds": {"Al to 4 Al and 1 Ru": 4}, "bonds_to_the_slab_Å": {"Al–Al": "2.74 to 2.75", "Al–Ru": "2.98"}, "to_the_nearest_other_copy_Å": "2.99", "contacts_of_bonding_length_between_copies": {"Al–Al": 4}, "mean_bader_charge_e": -0.07, "work_function_eV": 4.21, "largest_move_of_a_slab_atom_Å": 0.12, "the_last_copy's_wavenumbers_cm-1": "163 175 202", "structure_Å": "Al 3.74 2.90 1.77; Al 2.07 0.42 1.77; Al 7.06 7.88 1.77; Al 5.40 5.40 1.77"}}, {"copies": 6, "per_nm²": 5.6, "each_further_copy_eV": {"rev-vdW-DF2": 0.03, "r²SCAN+rVV10": 0.08, "optB88-vdW": 0.01, "RPBE": 0.07, "range": "0.07 eV, of values near zero (0.07 eV without RPBE)", "signs": "too near zero to tell"}, "mean_of_all_copies_eV": {"rev-vdW-DF2": 0.14, "r²SCAN+rVV10": 0.2, "optB88-vdW": 0.11, "RPBE": 0.14}, "in_rev-vdW-DF2": {"copies_by_their_bonds": {"Al to 4 Al and 1 Ru": 6}, "bonds_to_the_slab_Å": {"Al–Al": "2.74 to 2.83", "Al–Ru": "3.07 to 3.14"}, "to_the_nearest_other_copy_Å": "2.82", "contacts_of_bonding_length_between_copies": {"Al–Al": 7}, "mean_bader_charge_e": -0.06, "work_function_eV": 4.22, "largest_move_of_a_slab_atom_Å": 0.17, "the_last_copy's_wavenumbers_cm-1": "162 174 200", "structure_Å": "Al 4.41 9.55 1.86; Al 2.24 0.41 1.86; Al 3.80 2.76 1.86; Al 6.18 1.17 1.79; Al 0.46 8.79 1.79; Al 2.84 7.20 1.86"}}, {"copies": 8, "per_nm²": 7.4, "each_further_copy_eV": {"rev-vdW-DF2": -0.05, "r²SCAN+rVV10": -0.06, "optB88-vdW": -0.04, "RPBE": -0.01, "range": "0.05 eV, of values near zero (0.02 eV without RPBE)", "signs": "too near zero to tell"}, "mean_of_all_copies_eV": {"rev-vdW-DF2": 0.09, "r²SCAN+rVV10": 0.13, "optB88-vdW": 0.08, "RPBE": 0.1}, "in_rev-vdW-DF2": {"copies_by_their_bonds": {"Al to 4 Al": 4, "Al to 4 Al and 1 Ru": 4}, "bonds_to_the_slab_Å": {"Al–Al": "2.74 to 2.88", "Al–Ru": "3.09"}, "to_the_nearest_other_copy_Å": "2.80 to 2.89", "contacts_of_bonding_length_between_copies": {"Al–Al": 12}, "mean_bader_charge_e": -0.03, "work_function_eV": 4.17, "largest_move_of_a_slab_atom_Å": 0.1, "the_last_copy_is_bonded": "Al to 4 Al and 1 Ru", "the_last_copy's_wavenumbers_cm-1": "157 163 195", "structure_Å": "Al -2.18 -0.46 1.87; Al 2.91 7.17 1.87; Al 6.22 1.13 1.87; Al 6.91 7.96 1.85; Al 0.51 8.76 1.87; Al 2.22 0.35 1.85; Al 3.86 2.80 1.85; Al 5.28 5.50 1.85"}}, {"copies": 10, "per_nm²": 9.3, "each_further_copy_eV": {"rev-vdW-DF2": 0.06, "r²SCAN+rVV10": 0.16, "optB88-vdW": 0.06, "RPBE": 0.11, "range": "0.10 eV, of values near zero (0.10 eV without RPBE)", "signs": "agree"}, "mean_of_all_copies_eV": {"rev-vdW-DF2": 0.08, "r²SCAN+rVV10": 0.14, "optB88-vdW": 0.07, "RPBE": 0.1}, "in_rev-vdW-DF2": {"copies_by_their_bonds": {"Al to 4 Al": 10}, "bonds_to_the_slab_Å": {"Al–Al": "2.78 to 2.89"}, "to_the_nearest_other_copy_Å": "2.82 to 2.88", "contacts_of_bonding_length_between_copies": {"Al–Al": 17}, "mean_bader_charge_e": -0.01, "work_function_eV": 4.19, "largest_move_of_a_slab_atom_Å": 0.1, "the_last_copy's_wavenumbers_cm-1": "151 160 187", "structure_Å": "Al 7.21 7.85 1.90; Al 3.69 2.89 1.89; Al 2.86 6.98 1.94; Al 6.14 1.37 1.90; Al -1.24 6.18 1.89; Al 1.29 4.64 1.94; Al 0.46 8.73 1.89; Al 2.16 0.29 1.91; Al 7.73 3.77 1.90; Al 5.39 5.44 1.89"}}, {"copies": 12, "per_nm²": 11.2, "each_further_copy_eV": {"rev-vdW-DF2": -0.08, "r²SCAN+rVV10": 0.0, "optB88-vdW": -0.05, "RPBE": -0.04, "range": "0.08 eV, of values near zero (0.08 eV without RPBE)", "signs": "too near zero to tell"}, "mean_of_all_copies_eV": {"rev-vdW-DF2": 0.06, "r²SCAN+rVV10": 0.11, "optB88-vdW": 0.05, "RPBE": 0.08}, "in_rev-vdW-DF2": {"copies_by_their_bonds": {"Al to 4 Al": 12}, "bonds_to_the_slab_Å": {"Al–Al": "2.87"}, "to_the_nearest_other_copy_Å": "2.99", "contacts_of_bonding_length_between_copies": {"Al–Al": 24}, "mean_bader_charge_e": 0.0, "work_function_eV": 4.16, "largest_move_of_a_slab_atom_Å": 0.03, "the_last_copy's_wavenumbers_cm-1": "149 158 162", "structure_Å": "Al 7.06 7.89 1.96; Al 3.73 2.91 1.96; Al 2.90 7.06 1.96; Al 6.23 1.24 1.96; Al -1.25 6.23 1.96; Al 1.24 4.57 1.96; Al 4.57 9.55 1.96; Al -0.42 2.08 1.96; Al 0.41 8.72 1.96; Al 2.07 0.42 1.96; Al 7.89 3.74 1.96; Al 5.40 5.40 1.96"}}, {"copies": 14, "per_nm²": 13.0, "each_further_copy_eV": {"rev-vdW-DF2": -0.11, "r²SCAN+rVV10": -0.2, "optB88-vdW": -0.14, "RPBE": -0.11, "range": "0.09 eV, 64% of their mean size (0.09 eV without RPBE)", "signs": "agree"}, "mean_of_all_copies_eV": {"rev-vdW-DF2": 0.03, "r²SCAN+rVV10": 0.07, "optB88-vdW": 0.02, "RPBE": 0.05}, "in_rev-vdW-DF2": {"copies_by_their_bonds": {"Al to 4 Al": 8, "Al to 4 Al and 1 Ru": 4, "no bond to the slab": 2}, "bonds_to_the_slab_Å": {"Al–Al": "2.71 to 2.94", "Al–Ru": "2.95 to 3.09"}, "to_the_nearest_other_copy_Å": "2.70 to 2.93", "contacts_of_bonding_length_between_copies": {"Al–Al": 30}, "mean_bader_charge_e": 0.0, "work_function_eV": 4.33, "largest_move_of_a_slab_atom_Å": 0.12, "the_last_copy_is_bonded": "no bond to the slab", "the_last_copy's_wavenumbers_cm-1": "166 195 217", "structure_Å": "Al 0.42 8.72 2.02; Al 7.08 7.87 1.87; Al 3.86 2.82 1.75; Al -0.56 2.09 2.04; Al -1.24 6.23 1.93; Al 6.22 1.25 1.93; Al 4.54 9.56 1.87; Al 1.12 4.65 1.75; Al 3.27 4.90 3.40; Al 2.83 7.19 2.03; Al 5.54 5.38 2.03; Al 7.89 3.74 2.02; Al 2.15 0.28 2.03; Al 1.71 2.57 3.40"}}, {"copies": 16, "per_nm²": 14.9, "each_further_copy_eV": {"rev-vdW-DF2": 0.0, "r²SCAN+rVV10": -0.08, "optB88-vdW": 0.0, "RPBE": 0.02, "range": "0.10 eV, of values near zero (0.08 eV without RPBE)", "signs": "too near zero to tell"}, "mean_of_all_copies_eV": {"rev-vdW-DF2": 0.03, "r²SCAN+rVV10": 0.05, "optB88-vdW": 0.02, "RPBE": 0.05}, "in_rev-vdW-DF2": {"copies_by_their_bonds": {"Al to 4 Al and 1 Ru": 8, "Al to 4 Al": 4, "no bond to the slab": 4}, "bonds_to_the_slab_Å": {"Al–Al": "2.74 to 2.89", "Al–Ru": "3.09 to 3.11"}, "to_the_nearest_other_copy_Å": "2.73 to 2.75", "contacts_of_bonding_length_between_copies": {"Al–Al": 40}, "mean_bader_charge_e": -0.01, "work_function_eV": 4.3, "largest_move_of_a_slab_atom_Å": 0.12, "the_last_copy_is_bonded": "Al to 4 Al", "the_last_copy's_wavenumbers_cm-1": "129 149 228", "structure_Å": "Al 3.94 2.77 1.87; Al 2.70 7.19 1.86; Al -1.24 6.22 1.99; Al 6.23 1.24 1.99; Al 4.36 9.68 1.86; Al 1.04 4.70 1.87; Al 1.66 2.49 3.34; Al -0.62 2.21 1.86; Al 2.28 0.28 1.87; Al 0.42 8.72 1.99; Al 7.26 7.75 1.87; Al 4.98 7.47 3.35; Al 5.60 5.26 1.86; Al 3.32 4.98 3.35; Al 6.64 9.96 3.35; Al 7.89 3.74 1.99"}}, {"copies": 18, "per_nm²": 16.7, "each_further_copy_eV": {"rev-vdW-DF2": 0.63, "r²SCAN+rVV10": 1.02, "optB88-vdW": 0.39, "RPBE": 0.77, "range": "0.63 eV, 90% of their mean size (0.63 eV without RPBE)", "signs": "agree"}, "mean_of_all_copies_eV": {"rev-vdW-DF2": 0.09, "r²SCAN+rVV10": 0.16, "optB88-vdW": 0.06, "RPBE": 0.13}, "in_rev-vdW-DF2": {"copies_by_their_bonds": {"Al to 1 Al": 6, "no bond to the slab": 6, "Al to 4 Al and 1 Ru": 6}, "bonds_to_the_slab_Å": {"Al–Al": "2.70 to 2.93", "Al–Ru": "2.71 to 2.72"}, "to_the_nearest_other_copy_Å": "2.63 to 2.71", "contacts_of_bonding_length_between_copies": {"Al–Al": 51}, "mean_bader_charge_e": 0.06, "work_function_eV": 4.49, "largest_move_of_a_slab_atom_Å": 0.2, "the_last_copy_is_bonded": "Al to 4 Al and 1 Ru", "the_last_copy's_wavenumbers_cm-1": "227 249 272", "structure_Å": "Al -4.40 9.56 2.94; Al -1.61 8.38 3.35; Al 0.56 6.25 2.93; Al 3.38 5.06 3.35; Al 5.55 2.93 2.94; Al 8.36 1.75 3.35; Al 4.10 0.76 3.33; Al 2.76 9.55 2.91; Al 4.94 7.40 3.33; Al 7.74 6.22 2.92; Al -0.88 4.08 3.33; Al 1.95 2.90 2.92; Al 0.45 8.69 1.60; Al 2.87 7.08 1.61; Al 5.43 5.37 1.60; Al 7.85 3.76 1.61; Al -0.37 2.05 1.61; Al 2.04 0.44 1.60"}}], "denser_layers": "With 19 copies PET-MAD's relaxations left no such layer: a copy rose out of contact with the slab (32 starts). DFT didn't try that count. So the last row is where the search ended, and a real layer may saturate before or after it.", "unevenness": "In rev-vdW-DF2 these counts lie above patches of a thinner and a denser layer: 4 (0.65 eV a cell), 6 (0.65 eV a cell), 8 (0.49 eV a cell), 10 (0.55 eV a cell), 12 (0.33 eV a cell). Either the copies gather into islands, or the cell or the search missed a lower arrangement.", "lower_structures": ["In rev-vdW-DF2, with 16 in the cell, a start in which a copy rose out of contact with the slab ended 0.46 eV a cell lower, so that layer is at best metastable.", "In rev-vdW-DF2, with 18 in the cell, a start in which a copy rose out of contact with the slab ended 1.09 eV a cell lower, so that layer is at best metastable."], "whether_the_methods_agree_on_further_copies": {"margin_eV": 0.05, "on_each_member's_sign": {"agree": 4, "disagree": 0, "too_close_to_tell": 5}, "on_each_pair's_order": {"agree": 24, "disagree": 1, "too_close_to_tell": 11}}, "notes_on_the_results": {"doubts": ["The layer of 17 has no energy. In DFT a copy rose out of contact with the slab."]}, "run_times": ["a search for a fragment's layers with the learned potential PET-MAD (108 atoms): 731 s on 16 vCPUs (AMD EPYC).", "anneals by molecular dynamics, and relaxations with a learned potential, and not DFT, 10 runs (85 to 102 atoms): 87 to 118 s each on one shared H100.", "relaxations with a learned potential, and not DFT, 10 runs (85 to 102 atoms): 1 s each on one shared H100.", "rev-vdW-DF2 relaxation of a slab in our DFT code, 35 runs (84 to 102 atoms): 28 to 77 s each on 16 vCPUs (AMD EPYC).", "rev-vdW-DF2 single point on a slab in our DFT code, with a search for lower electronic states, 11 runs (84 to 102 atoms): 19 to 329 s each on 16 vCPUs (AMD EPYC).", "r²SCAN+rVV10 single point on a slab in our DFT code, with a search for lower electronic states, 10 runs (84 to 102 atoms): 89 to 175 s each on 16 vCPUs (AMD EPYC).", "optB88-vdW single point on a slab in our DFT code, with a search for lower electronic states, 10 runs (84 to 102 atoms): 33 to 50 s each on 16 vCPUs (AMD EPYC).", "RPBE single point on a slab in our DFT code, with a search for lower electronic states, 10 runs (84 to 102 atoms): 21 to 41 s each on 16 vCPUs (AMD EPYC).", "rev-vdW-DF2 force constants of an adsorbate by finite differences in our DFT code, 9 runs (85 to 102 atoms): 55 to 96 s each on 16 vCPUs (AMD EPYC)."]}